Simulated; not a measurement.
{"formula": "Li13Sn5", "space_group": "P-3m1", "property": "orbital make-up of the electronic states", "method": {"name": "r²SCAN, with Löwdin's projections of the states", "program": "our DFT code", "known_error": "In our tests on 61 crystals, our DFT code and VASP agreed within 0.05 eV on a centre and 1 point on a share nine times in ten, but another choice of orbitals often changes a share by 10 to 60% of itself, and typically moves a centre by 0.1 eV, or by 0.3 for an early metal's d and 0.7 for a metal's p."}, "notes": ["Our DFT code projects the states on free atoms' orbitals, made orthogonal by Löwdin's method, and our own script averages over energy, so counts and shares are approximate.", "A shell's centre is the mean energy of the middle 80% of its filled states, over all its element's atoms, and its marks are the means around their 10% and 90% points. Its count includes its share of the bonds, so a formally empty shell has one too.", "Energies are from the Fermi level, and states are counted down to −17 eV. A shell may have gaps between its marks, so its centre is a mean and needn't be a level. Weight in a distant band can pull a mark far out, and the centre too.", "Densities of states are of both spins, and are converged to about 5%, except beside narrow peaks and in dips. Those at the Fermi level are averaged over about 0.1 eV, so beside a steep edge they take in its tail.", "The rest of the states lies in shells that aren't named, such as most elements' outer s, or in no orbital, as between the atoms. Most metals' empty p shells aren't projected on, so their neighbours' counts and shares take in part of that weight.", "These states are calculated without spin–orbit coupling, which would split Sn 5p."], "structure": {"cell": {"a": 4.684, "c": 17.044}, "sites": [["Li", "1a", 0, 0, 0], ["Li", "2c", 0, 0, 0.1723], ["Li", "2c", 0, 0, 0.337], ["Li", "2d", "1/3", "2/3", 0.0534], ["Li", "2d", "1/3", "2/3", 0.2171], ["Li", "2d", "1/3", "2/3", 0.3891], ["Li", "2d", "1/3", "2/3", 0.5541], ["Sn", "1b", 0, 0, 0.5], ["Sn", "2d", "1/3", "2/3", 0.7226], ["Sn", "2d", "1/3", "2/3", 0.8913]], "relaxed_in": "r²SCAN", "starting_structure": "a measured one from the Crystallography Open Database"}, "values": {"filled_shells": {"Sn 5s": {"electrons_per_atom": 1.5, "centre_eV": -7.21, "lower_mark_eV": -8.6, "upper_mark_eV": -4.3}, "Sn 5p": {"electrons_per_atom": 3.8, "centre_eV": -1.89, "lower_mark_eV": -3.7, "upper_mark_eV": -0.6}}, "states_at_the_fermi_level_per_eV_per_atom": 0.17, "mean_states_per_eV_per_atom_in_ranges_from_the_fermi_level": {"−1.5 to 0 eV": 0.31, "−0.3 to 0 eV": 0.19, "0 to 0.3 eV": 0.16, "0 to 1.5 eV": 0.17}, "shares_at_the_fermi_level_percent": {"Sn 5p": 82, "Sn 5s": 2, "the rest": 16}, "states_at_the_fermi_level_per_eV_per_atom_of_its_element": {"Sn 5s": 0.012, "Sn 5p": 0.5}}, "ground_state": {"method": "r²SCAN", "program": "our DFT code", "energy_above_hull_meV_per_atom": 0, "magnetic_order": "none"}, "notes_on_the_results": {"notes": ["Within 1.5 eV of the Fermi level the density of states, per eV and atom and averaged over about 0.1 eV, is highest (0.43) at −0.90 eV. Within 1.5 eV of the Fermi level it is lowest (0.097) at +1.00 eV."]}, "run_times": {"this_property": ["Our DFT code, r²SCAN single point with density of states (18 atoms, 243 k-points, 1,024-point k-mesh for the density of states): 25 s on 16 vCPUs (AMD EPYC)."]}}